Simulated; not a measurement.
{"formula": "C10H6CuN4NiS4", "space_group": "P4_2/mmc", "property": "relaxed structure and formation energy", "method": {"name": "r²SCAN+rVV10", "program": "dft", "known_error": "On molecular and organic crystals with hydrogen in our tests, none with a Hubbard U, it put 14 formation energies 0.1 eV per atom below their measured enthalpies, and made volumes 5% too small, on average. Its competing phases and elements may have used one too. Put on one zero, their energies agreed within 0.13 meV per atom in nine of ten, but about one magnetic run in fifty ended in another state."}, "notes": ["The hull is built from a list of measured and predicted phases of these elements, in the same method. Most of those were relaxed by a learned potential and then loosely by DFT, which in a few left the potential's cell as it was.", "In our tests the cohesive energies of 22 transition metals missed by 0.4 eV per atom on average, and a compound carries its elements' errors in proportion.", "The formation energy leaves out zero-point energy, which matters with so much hydrogen.", "An organic compound can lie far above the hull and still keep, since its bonds change only over high barriers.", "The groups are judged by their atoms' distances, and leave out bonds to metals.", "A label such as C1 counts that element's sites, in the structure's order.", "Our list of phases has no other structure of this formula, so none was compared.", "Its gap is called direct or indirect in the zone of the magnetic cell, which is twice as large as the crystal's primitive cell and folds its bands.", "r²SCAN+rVV10 can choose the wrong magnetic order, or give one to a crystal that really has none."], "caution": "Some of these results are doubtful; see the notes after them.", "values": {"formation_energy_eV_per_atom": 0.122, "energy_above_hull_meV_per_atom": 326, "cohesive_energy_eV_per_atom": 4.94, "band_gap_eV": 0.11, "gap_is_direct": true, "least_direct_gap_eV": 0.11, "density_g_per_cm3": 1.94, "volume_Å3_per_atom": 14.23, "magnetic_order": "antiferromagnetic", "kind_of_order_is_decided_in_this_method": true, "net_moment_μB_per_formula_unit": 0.0, "covalent_groups_of_non_metals_per_formula_unit": {"C2H2": 1, "C4H2N2S2": 2}, "dimensions_of_bonding": 3, "is_polar": false, "nearest_neighbours_Å": {"C–H": 1.07, "C–N": 1.33, "C–S": 1.71, "Cu–N": 2.01, "Ni–S": 2.15}, "neighbours": {"Cu": "4 N at 2.01 Å [CuN₄ square]", "Ni": "4 S at 2.15 Å [NiS₄ square]", "C1": "1 H at 1.07 Å and 1 C at 1.20 Å", "C2": "1 N at 1.33 Å, 1 C at 1.43 Å (N–C–C 120°) and 1 S at 1.71 Å", "C3": "1 H at 1.08 Å, 1 N at 1.35 Å and 1 C at 1.37 Å (N–C–C 121°)", "N": "2 C at 1.33 and 1.35 Å (119° apart) and 1 Cu at 2.01 Å", "H1 and H2": "1 C at 1.07 to 1.08 Å", "S": "1 C at 1.71 Å and 1 Ni at 2.15 Å (C–S–Ni 105°)"}, "lowest_mixture_of_other_formulas": [{"formula": "C3H6N6", "space_group": "P2_1/c", "share_of_atoms": 0.321, "formation_energy_eV_per_atom": -0.23}, {"formula": "C", "share_of_atoms": 0.321}, {"formula": "NiS2", "space_group": "Pa-3", "share_of_atoms": 0.115, "formation_energy_eV_per_atom": -0.46, "structure_is_from": "the Materials Project"}, {"formula": "(NH4)2S5", "space_group": "P2_1/c", "share_of_atoms": 0.096, "formation_energy_eV_per_atom": -0.3, "structure_is_from": "the Materials Project"}, {"formula": "CuS", "space_group": "R-3m", "share_of_atoms": 0.077, "formation_energy_eV_per_atom": -0.291, "structure_is_from": "our own calculations"}, {"formula": "(NH4)2S", "space_group": "Fm-3m", "share_of_atoms": 0.07, "formation_energy_eV_per_atom": -0.377, "structure_is_from": "OQMD"}], "energy_above_that_mixture_meV_per_atom": 326}, "measured": ["Measured at 298 K: a = 6.823 Å and c = 16.143 Å (Aubrey et al., Journal of the American Chemical Society, 2019; COD 4129037). The relaxed volume is 1.5% smaller. In the measured cell, the relaxed fractional coordinates put every atom within 0.12 Å of its measured place. One C atom's nearest C in the measured crystal lies at 1.34 Å, and in the relaxed one those two lie 1.43 Å apart. Either the calculation or the measurement may be at fault, since published coordinates are often much less sure than the cell.", "Measured: volume 14.45 Å³/atom (298 K, diffraction)."], "structure": {"cell": {"a": 6.777, "c": 16.115}, "sites": [["Cu", "2e", 0, 0, 0.25], ["Ni", "2c", 0, 0.5, 0], ["C", "4h", 0.5, 0.5, 0.2127], ["C", "8o", 0, 0.3948, 0.1859], ["C", "8o", 0, 0.3986, 0.3291], ["N", "8o", 0, 0.2957, 0.2575], ["H", "4h", 0.5, 0.5, 0.1465], ["H", "8o", 0, 0.3148, 0.3861], ["S", "8o", 0, 0.2725, 0.093]], "relaxed_in": "r²SCAN+rVV10", "before_relaxation": {"source": "a measured one from the Crystallography Open Database", "space_group": "P4_2/mmc", "cell": {"a": 6.823, "c": 16.143}, "sites": [["Cu", "2e", 0, 0, 0.25], ["Ni", "2c", 0, 0.5, 0], ["C", "4h", 0.5, 0.5, 0.2124], ["C", "8o", 0, 0.402, 0.192], ["C", "8o", 0, 0.404, 0.3254], ["N", "8o", 0, 0.2904, 0.2585], ["H", "4h", 0.5, 0.5, 0.145], ["H", "8o", 0, 0.3315, 0.3854], ["S", "8o", 0, 0.2734, 0.0925]]}}, "notes_on_the_results": {"notes": ["DFT reaches this structure both by itself and after a learned potential has taken the relaxation's first steps. No distortion of lower symmetry was looked for, except any that an order of spins or orbitals brings, so the crystal may be unstable against one.", "The formation energy is relative to fcc Cu, ferromagnetic fcc Ni, graphite, N₂ molecules, H₂ molecules and orthorhombic S₈.", "The CuS in the mixture lies 8 meV per atom below a measured form, which is in space group P6_3/mmc (COD 9009723).", "Calculated moments can open a gap as narrow as this crystal's in one that is really a metal, as r²SCAN's do in TaSe₂, though a real gap may also be wider."]}, "run_times": {"relaxation_and_ground_state": ["The learned potential PET-OMat, first guess at the structure, which DFT may not use (52 atoms): 13 s on 4 vCPUs (Intel Xeon).", "r²SCAN+rVV10 single point, 11 runs: from 16 s (52 atoms, 64 k-points, light settings) to 91 s (104 atoms, 32 k-points, spin-polarised, light settings) on 16 vCPUs (AMD EPYC), summing to 9.6 min.", "r²SCAN+rVV10 relaxation, 4 runs (spin-polarised): from 40 s (52 atoms, 18 k-points, 9 steps) to 2.0 min (104 atoms, 64 k-points, 3 steps) on 16 vCPUs (AMD EPYC), summing to 4.8 min.", "r²SCAN+rVV10 single point (52 atoms, 16 k-points, spin-polarised): 63 s on 16 vCPUs (AMD EPYC).", "r²SCAN+rVV10 single point with band energies, 2 runs (104 atoms, 64 k-points, spin-polarised): 1.8 min (bands at 3 k-points) and 2.6 min (bands at 29 k-points) on 16 vCPUs (AMD EPYC).", "Together these used 5.3 vCPU-hours."]}}